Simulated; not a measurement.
{"formula": "La5Mg4Ag", "space_group": "P4/mmm", "property": "Bader charges", "method": {"name": "r²SCAN, with Bader's analysis of the density", "program": "our DFT code", "known_error": "In our tests on over 100 crystals, our DFT code's and VASP's mean charges of an element differed by 0.01 e in the median, and by about 0.3 e at most, in perchlorates, where our DFT code's match a calculation with all the electrons."}, "notes": ["Sites are numbered by element in the order of the structure's list, and are given only where an element's atoms differ by 0.05 e or more.", "A Bader charge is not an oxidation state: in a salt it's usually smaller, and in an alloy it also counts how the atoms share the space.", "Our own script averages the atoms' charges, and gives any maximum of the density on a bond between two like atoms of a non-metal or metalloid to those atoms.", "Electrons between the atoms, as in an electride, count as an atom's unless the density has a maximum there."], "caution": "The crystal's structure or ground state is in some doubt; see the notes after the results.", "values": {"mean_charges_e": {"La": 0.77, "Mg": -0.6, "Ag": -1.45}, "charges_of_unlike_sites_e": {"La1": 0.63, "La2": 0.62, "La3": 0.98}, "mean_basin_volumes_Å3": {"La": 31.3, "Mg": 29.3, "Ag": 33.1}}, "structure": {"cell": {"a": 3.947, "c": 19.693}, "sites": [["La", "1a", 0, 0, 0], ["La", "2g", 0, 0, 0.2044], ["La", "2g", 0, 0, 0.4076], ["Mg", "2h", 0.5, 0.5, 0.1025], ["Mg", "2h", 0.5, 0.5, 0.304], ["Ag", "1d", 0.5, 0.5, 0.5]], "relaxed_in": "r²SCAN", "starting_structure": "a calculated one from the Alexandria database"}, "ground_state": {"method": "r²SCAN", "program": "our DFT code", "energy_above_hull_meV_per_atom": 6, "magnetic_order": "ferrimagnetic", "kind_of_order_is_decided_in_this_method": false}, "notes_on_the_results": {"notes": ["The remaining notes are on the crystal's structure and ground state.", "The magnetic order is undecided, since the lowest states are too close to rank with confidence. DFT often gives a metal weak moments that the real one lacks, so this one's may not be real."]}, "run_times": {"this_property": ["Our DFT code, r²SCAN single point with Bader charges (10 atoms, 324 k-points, spin-polarised): 41 s on 16 vCPUs (Intel Xeon)."]}}